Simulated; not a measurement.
{"property": "adsorption energy", "adsorbate": "SiMe3(NMe2)", "adsorbate_name": "(dimethylamino)trimethylsilane", "adsorbate_formula": "C5H15NSi", "surface": "a free sheet of graphene", "series": ["Adsorption of trimethylsilyl compounds, Me3SiX, on a free sheet of graphene, changing the group X", "Adsorption of SiMe3(NMe2) on layered materials, changing the material"], "definition": "The energy of the slab with one adsorbate, less those of the relaxed clean slab and the free adsorbate, so that a negative one means binding. It has no zero-point, thermal or spin–orbit term.", "method": "Plane-wave PAW DFT, with a dipole correction and Gaussian smearing of 0.2 eV, extrapolated to none. r²SCAN+rVV10 relaxed the slabs at a cutoff of 570 eV with a shifted 3×3 mesh. rev-vdW-DF2 and RPBE-D3 are self-consistent single points on those structures, at 510 eV. D3 is the dftd3 library's, with zero damping for RPBE. The free adsorbate is in a box, at Γ with 0.01 eV of smearing, relaxed from a conformer that the learned potential OrbMol chose. The DFT code's cutoffs are the middle of a smooth edge, and its single points have its search for lower electronic states. The slab's runs have no spin.", "slab": "The sheet has the bulk crystal's lattice, and one atom is held so that it can't drift. Its cell has 50 C, and one adsorbate on one side, which is 0.77 per nm².", "search": "The learned potential PET-MAD with D3 and another learned potential proposed poses from 240 starts and 48 further moves. DFT took a few steps in 10 trials, and went on to relax 3. The search was for the whole molecule, and didn't look for its reactions, whose products may lie much lower. Starts were put in contact, so a barrier may lie between the gas and a structure here.", "known_errors": "Against 9 measured energies of hydrocarbons, N₂ and CO on graphite or graphene, r²SCAN+rVV10 passed our check. It missed them by 0.01 eV on average (3% of their mean), and changes between like cases by 0.02 eV (7%). The other methods' errors in the energies were 6% in rev-vdW-DF2 and 6% in RPBE-D3. None of those adsorbates had Si, so this case counts as unchecked. In 76 adsorptions of molecules on silicon and, less often, its oxide and nitride, mostly weak ones, the mean differences from our values corrected to CCSD(T) were 8% (0.05 eV) for r²SCAN+rVV10, 10% for rev-vdW-DF2, 12% for ωB97M-V, 15% for RPBE-D3 and 17% for HSE06-D3. In 70 random cases, two searches that were at least as thorough as this one differed by over 0.05 eV in five (by up to 1.2 eV, or about 50%), and in a sixth only one of them found a minimum with the molecule whole. So a lower structure is missed in a few per cent or more. In 25 cases, 1.3 to 2 times the area moved the energy by 0.02 eV on average (1%), and 0.19 at most. In 27 cases on nine crystalline faces, a slab half as thick again moved it by 0.01 eV on average (1%) and 0.08 at most, but on rutile TiO₂(110) the thickness moved it by up to 0.3 eV (12%).", "adsorption_energy_eV": {"r²SCAN+rVV10": -0.53, "rev-vdW-DF2": -0.51, "RPBE-D3": -0.53}, "agreement": "The 3 functionals agree on the sign. They span 0.02 eV, or 4% of r²SCAN+rVV10's value.", "log10_of_the_desorption_rate_per_s": {"about": "Only an estimate, which takes the binding energy for the barrier. Its prefactor of 1e16 per second is assumed, and could be off by two or three powers of ten. Each 0.1 eV of error in the energy is about another, and r²SCAN+rVV10 mostly binds too strongly, so the true rate is probably higher, and may lie outside the range. A reaction may come first.", "150 °C": {"r²SCAN+rVV10": 10, "range_over_the_functionals": [10, 10]}, "300 °C": {"r²SCAN+rVV10": 11, "range_over_the_functionals": [11, 12]}}, "in_r²SCAN+rVV10": {"geometry": {"about": "A bond here is a distance within 0.4 Å of the sum of two covalent radii, or 0.3 Å with H.", "binding": "No atom of it is within bonding distance of the surface, and it has no ordinary hydrogen bond.", "pair_that_comes_nearest_to_a_bond_ang": {"adsorbate H to surface C": 2.74}, "height_of_its_lowest_N_over_the_outermost_C_ang": 3.3, "largest_move_in_the_slab_but_for_H_ang": {"C": 0.03}, "shortest_distance_to_its_periodic_images_ang": 6.68}, "parts_of_the_energy_eV": {"straining_the_slab": 0.0, "straining_the_adsorbate": 0.01, "joining_the_two_in_those_shapes": -0.54}, "rVV10's_term_within_the_whole_eV": -0.36, "bader_charges_e": {"net_on_the_adsorbate's_atoms": 0.0}, "dipole_of_the_free_adsorbate_debye": 0.21, "work_function_clean_and_covered_eV": [4.27, 4.19], "other_relaxed_structures": [{"binding": "No atom of it is within bonding distance of the surface, and it has no ordinary hydrogen bond.", "energy_from_the_same_zero_eV": -0.4}], "structure": {"about": "In Å, from the slab's nearest atom, with z along the outward normal.", "cell_ang": [[12.274, 0.0, 0.0], [-6.137, 10.629, 0.0], [0.0, 0.0, 21.0]], "adsorbate": ["Si 0.91 2.30 4.13", "C 0.75 2.43 5.99", "H -0.19 2.00 6.34", "H 1.56 1.91 6.50", "H 0.78 3.47 6.32", "C 0.88 0.49 3.65", "H 1.76 -0.01 4.06", "H 0.90 0.37 2.56", "H 0.00 -0.03 4.03", "C 2.53 3.07 3.61", "H 2.63 3.09 2.52", "H 3.36 2.49 4.01", "H 2.64 4.10 3.98", "C -0.44 4.57 3.38", "N -0.39 3.12 3.31", "C -1.72 2.54 3.40", "H 0.55 4.99 3.20", "H -0.79 4.94 4.36", "H -1.12 4.96 2.62", "H -1.69 1.46 3.25", "H -2.37 2.97 2.63", "H -2.21 2.74 4.37"], "nearest_atoms_of_the_slab": ["C 0.00 0.00 0.00", "C 3.68 3.54 0.00", "C 2.45 4.25 0.00", "C 1.23 -0.71 0.00", "C 3.68 2.12 0.00", "C 0.00 1.42 0.00", "C -2.45 4.25 0.00", "C 1.23 3.54 -0.01", "C -1.23 3.54 -0.01", "C 0.00 5.67 0.00", "C 0.00 4.25 -0.01", "C -1.23 6.38 0.00", "C -3.68 3.54 0.01", "C -1.23 2.12 0.00", "C 2.45 0.00 0.01", "C -2.45 5.67 0.00", "C 2.45 1.42 0.00", "C -3.68 2.12 0.01", "C -2.45 1.42 0.00", "C 1.23 2.12 0.00", "C -1.23 -0.71 0.01", "C 1.23 6.38 0.01", "C 1.23 -2.13 0.01", "C 4.91 4.25 0.01", "C 2.45 5.67 0.01", "C -2.45 0.00 0.01", "C 4.91 1.42 0.01", "C -1.23 7.79 0.01"]}}, "orbital_levels_from_the_vacuum_eV": {"about": "An empty level within 1.2 eV of the vacuum is left out.", "r²SCAN+rVV10": {"free_adsorbate": {"highest_filled": -4.97}}}, "runs_below": "They are those on the slab with its adsorbate, and any that ran out of memory. The references' had like inputs, and are left out with their warnings. The first steps were stopped after six on purpose, which the DFT code can call a failure.", "run_times": ["relaxations with a learned potential, and not DFT (72 atoms): 42 s on one shared H100.", "search for poses with the learned potential PET-MAD-S 1.6.0 and D3 (72 atoms): 1,045 s on 16 vCPUs (AMD EPYC).", "r²SCAN+rVV10 first steps from several poses in the DFT code, 3 runs (72 atoms): 236 to 584 s each on 8 vCPUs (AMD EPYC).", "r²SCAN+rVV10 relaxation, 2 runs (72 atoms): 51 to 54 s each on 8 vCPUs (AMD EPYC).", "r²SCAN+rVV10 single point, 2 runs (72 atoms): 52 to 110 s each on 8 vCPUs (AMD EPYC).", "rev-vdW-DF2 and RPBE single points (72 atoms): 61 s on 8 vCPUs (AMD EPYC)."]}